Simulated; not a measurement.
{"formula": "C20H14N2O8", "space_group": "P-1", "property": "point defect", "of": {"defect": "C vacancy", "site": ["C", "2i", 0.0966, 0.9774, 0.4589]}, "method": {"name": "DD-RSH-CAM supercell at one k-point, with the atoms held where r²SCAN+rVV10 left them after a search in PBEsol, and corrected for its size", "program": "VASP 6.6.1, with our DFT code for the band gap and the permittivities, and pydefect 0.10.1 for the correction"}, "notes": ["Only the nearest neighbours are listed, so longer bonds may be left out.", "In our tests on nine oxides of Zn, Cd or main-group metals, DD-RSH-CAM's gap was always wider than the measured one, by 0.7 eV on average. So this gap may be too wide, and levels may lie nearer one edge or both than is given."], "caution": "Some of these results are doubtful; see the notes after them.", "values": {"host_band_gap_eV": 3.99, "stable_charges": [0], "further_charges_may_be_stable": true, "transition_levels": []}, "structure": {"cell": {"a": 3.629, "b": 10.012, "c": 12.196, "alpha": 67.95, "beta": 83.53, "gamma": 84.18}, "sites": [["C", "2i", 0.034, 0.2123, 0.2861], ["C", "2i", 0.0462, 0.659, 0.321], ["C", "2i", 0.0966, 0.9774, 0.4589], ["C", "2i", 0.1134, 0.7295, 0.1888], ["C", "2i", 0.1142, 0.29, 0.1677], ["C", "2i", 0.1684, 0.0673, 0.3347], ["C", "2i", 0.2879, 0.5373, 0.3171], ["C", "2i", 0.3677, 0.6018, 0.1907], ["C", "2i", 0.3788, 0.0071, 0.2588], ["C", "2i", 0.4502, 0.0898, 0.1403], ["H", "2i", 0.015, 0.4016, 0.1253], ["H", "2i", 0.1345, 0.7344, 0.6615], ["H", "2i", 0.2092, 0.8664, 0.4832], ["H", "2i", 0.2754, 0.3869, 0.4774], ["H", "2i", 0.3796, 0.2961, 0.0092], ["H", "2i", 0.3846, 0.9501, 0.9219], ["H", "2i", 0.4926, 0.8962, 0.2929], ["O", "2i", 0.005, 0.8409, 0.1117], ["O", "2i", 0.1418, 0.3043, 0.6015], ["O", "2i", 0.4095, 0.4147, 0.3936], ["O", "2i", 0.4344, 0.4323, 0.8861], ["N", "2i", 0.3186, 0.2281, 0.0985]], "relaxed_in": "r²SCAN+rVV10", "starting_structure": "a measured one from the Crystallography Open Database"}, "ground_state": {"method": "r²SCAN+rVV10", "program": "our DFT code", "energy_above_hull_meV_per_atom": 295, "magnetic_order": "none"}, "notes_on_the_results": {"notes": ["Charges from +2 to −2 were calculated, in a supercell of 132 atoms whose images lie 10.9 Å apart. There, at one mean-value k-point, away from Γ, VASP relaxed nine defect structures with PBEsol, and then, with r²SCAN+rVV10, the best at each charge that the defect held. A relaxation stops, often at its first step in the second functional, once it is predicted to gain under 4 meV more in the first or 8 meV in the second, and that gain is counted. One that runs out of steps may have up to 50 meV left. The size correction (after Kumagai and Oba) uses a static permittivity of 3.3 to 8.5 by axis. Of two sites it is on the one that is lowest at a charge of 0, by 0.03 eV in PBEsol. Its other charges were started only there, and on another site its levels may differ. Of the ten sites that C has, only three were calculated.", "VASP then ran DD-RSH-CAM on one of the defect's structures and on the perfect cell, with the atoms held. Those are the states that were stable in r²SCAN or might become so, and the hybrid hasn't tested any other charge. The valence-band top is the perfect cell's highest level, moved by r²SCAN's step from its k-point to the true top, and the gap of 4.0 eV is DD-RSH-CAM's by our DFT code. DD-RSH-CAM's share of exact exchange falls from 100% at short range to 31% at long range, which is the inverse of the crystal's electronic permittivity, and is half way between at 0.4 Å.", "The defect seems to be neutral at every Fermi level, with no level found in the gap. No positive state was found to be stable in the gap. No negative state was found to be stable in the gap.", "Counting from the valence-band top, the study from r²SCAN+rVV10's energies, in HSE06's gap of 2.3 eV, has no level in the gap.", "At a charge of 0, one H atom nearby moves 1.8 Å, into the empty site, and then has 1 C at 1.10 Å, while one other H atom moves 1.3 Å, and 3 atoms have between them formed 1 C–H bond of 1.10 Å and 1 C–C bond of 1.52 Å.", "At a charge of 0, DD-RSH-CAM leaves a force of 0.7 eV/Å, net of any in the perfect cell, on an atom, so that state might gain up to some tenths of an eV by relaxing.", "It didn't settle on every site, so a lower one may have been missed.", "The study in r²SCAN has these doubts, which the hybrid hasn't tested. A separate search, for the crystal's doping limits, found this defect lower, with a formation energy at the valence-band top of −0.52 eV at a charge of +2 and −0.83 eV at +1, though perhaps on another site. So a stable charge or a level may be missing or wrong here.", "The remaining notes are on the crystal's structure and ground state.", "Its volume ends 6% smaller than in the measured structure from which it began. The calculation leaves out thermal and zero-point expansion.", "In our tests on crystals of molecules, so narrow a gap in r²SCAN+rVV10 was typically 25 to 40% narrower than HSE06's, which may itself be too narrow."], "on_the_method": {"known_error": "This sort of defect wasn't checked systematically, but donors' levels deeper than 0.1 eV were 0.4 eV from measured ones on average, and anion vacancies' 0.2 eV."}}, "run_times": {"this_property": ["Our DFT code, r²SCAN DFPT permittivity and Born charges with their ground state (44 atoms, 60 k-points, further k-points of its own for the field's response): 21 s on 16 vCPUs (AMD EPYC).", "Our DFT code, RPA@r²SCAN dielectric matrix at one q-point with its ground state (44 atoms, 3 k-points, 1,699 empty bands, 150 eV screening cutoff): 68 s on 16 vCPUs (Intel Xeon).", "Our DFT code, DD-RSH-CAM single point (44 atoms, 48 k-points): 4.0 min on 32 vCPUs (Intel Xeon).", "Our DFT code, DD-RSH-CAM's screened stand-in single point with band energies (44 atoms, 48 k-points, bands at 2 k-points): 5.1 min on 32 vCPUs (Intel Xeon).", "Our DFT code, r²SCAN single point, 2 runs (44 atoms): 5 s (32 k-points) and 15 s (108 k-points) on 16 vCPUs (AMD EPYC).", "Our DFT code, r²SCAN single point with band energies, 3 runs (44 atoms): from 5 s (48 k-points, bands at 4 k-points) to 20 s (32 k-points, bands at 106 k-points) on 16 vCPUs (AMD EPYC), summing to 37 s.", "Our DFT code, HSE06 single point with band energies (44 atoms, 48 k-points, bands at 2 k-points): 3.6 min on 32 vCPUs (Intel Xeon).", "Our DFT code, r²SCAN DFPT Γ-point phonons, permittivity and Born charges with their ground state (44 atoms, 60 k-points, further k-points of its own for the field's response): 96 s on 16 vCPUs (AMD EPYC).", "pydefect, finite-size charge corrections, 6 runs: 2 s each on 4 vCPUs, summing to 12 s.", "Its runs, timed or not, include those on the perfect crystal, and the semilocal search for the defect's structures."]}}